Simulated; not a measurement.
{"reaction": "GaMe(NH2)2 → Ga(NH2)2 + Me", "what": "Loss of Me from diamido(methyl)gallium as a radical, in the gas", "ligands": {"Me": "methyl", "NH2": "amido"}, "about": "Each species is calculated as one uncharged molecule in vacuum, in its lowest form found, whatever its form in a real solid, liquid or vapour. Molecules are chosen to fill series, and some have never been made.", "series": ["Loss of Me from MMe(NH2)2 as a radical, in the gas", "Loss of X from Ga(NH2)2X as a radical, in the gas", "Loss of Me from GaMeZ2 as a radical, in the gas", "Loss of Me from GaMeₙ(NH2)₃₋ₙ as a radical, in the gas"], "method": {"program": "The DFT code, in Gaussian basis sets, with all electrons and scalar relativity (X2C).", "structures": "Shapes, conformers and spins were searched with the learned potential OrbMol-v2. The lowest few of each spin were then relaxed in PBE0-D3(BJ), which also gave the harmonic vibrations. That used x2c-TZVPPall on C and H, and the energies' basis on other atoms.", "energies": "Single points on those structures, each with a search for lower electronic states, in x2c-TZVPPall (quadruple zeta from K on) with added diffuse functions, and with no counterpoise correction. Open shells are unrestricted, and so is a singlet where that lowers it. Each species has the spin that is lowest in ωB97M-V, which is the main method. ωB97M(2) is a double hybrid.", "CCSD(T)": "On restricted Hartree–Fock orbitals, in x2c-TZVPPall, plus MP2's change on going to x2c-QZVPPall with added diffuse functions. Hf to Hg instead have cc-pwCVTZ-PP and cc-pwCVQZ-PP, with core potentials. The valence is correlated, with any shells just under it, and the rest is frozen. It isn't extrapolated to a complete basis.", "thermal_terms": "An ideal gas at 1 bar, of rigid rotors with PBE0-D3(BJ)'s unscaled harmonic vibrations. The entropy of modes under about 100 cm⁻¹ is damped by Grimme's formula. Only one conformer counts, so entropies and free energies of floppy molecules are rough. All the methods share these terms, and the spin–orbit shift.", "charges_and_bond_orders": "Intrinsic charges and spin populations come from the DFT code's own form of intrinsic atomic orbitals, and bond orders are Wiberg–Mayer indices in similar orbitals.", "spin_orbit_coupling": "Only degenerate radicals' first-order lowering is counted, from their PBE0 orbitals, or for a free atom from the DFT code's built-in PBE atom."}, "check_against_measurements": "This reaction counts as unchecked, as the check had too few cases like it. On 36 measured main-group bond enthalpies (nearly all to H, halogens or alkyls, and none of them to Ga or In), ωB97M-V is off by a mean of 10 kJ/mol (3.1%), and passes the marks that were set beforehand.", "check_of_the_search": "Of 139 random reactions that were searched again, with 2.5 times the effort and other random starts, 0 of 263 species and 2 of 32 saddles came out over 4 kJ/mol lower. The largest fall in a barrier was 41 kJ/mol (13%). The reaction enthalpies moved by a mean of 0.1 kJ/mol (0.04%). That leaves out 1 whose repeat hadn't ended.", "doubts": ["Some of these results are doubtful; see the notes after them."], "products_less_reactants": {"enthalpy_at_298_K_kJ_per_mol": {"ωB97M-V": 329.9, "PBE0-D3(BJ)": 318.5, "r²SCAN-D4": 301.0, "ωB97M(2)": 332.7, "CCSD(T)": 331.3}, "agreement": "The 5 values agree on its sign. They span 32 kJ/mol, or 10% of ωB97M-V's.", "its_parts_kJ_per_mol": {"ωB97M-V electronic energy": 344.1, "spin–orbit shift": 0.0, "PBE0-D3(BJ) zero-point energy": -16.3, "heating to 298 K": 2.0}, "PBE0-D3(BJ)_entropy_at_298_K_J_per_mol_K": 133, "ωB97M-V_Gibbs_energy_at_1_bar_kJ_per_mol": {"298 K": 290, "500 K": 261, "700 K": 231}, "D3(BJ)_dispersion's_part_of_PBE0's_value_kJ_per_mol": 4.6}, "the_broken_bond_in_PBE0-D3(BJ)": {"ligand": "Me", "distances_Å": {"Ga–C": 1.943}, "bond_order": 0.89, "relaxed_force_constant_N_per_m": 247, "ligand's_intrinsic_charge_e": -0.29, "ligand's_Bader_charge_e": -0.4, "electronic_energy_to_part_the_unrelaxed_fragments_kJ_per_mol": 372, "their_relaxation_afterwards_kJ_per_mol": {"the rest": -6, "the ligand": -35}}, "ceilings_on_the_rate": {"method": "A rough ceiling, as no path was searched: the equilibrium constant, times the rate at which the two products would rejoin if every collision of hard spheres 5 Å across did so, and at most kT/h. A barrier to rejoining, a change of spin or the need to line up makes the real rate lower, perhaps by powers of ten. It's the forward rate alone, in the high-pressure limit, so a small molecule at a reactor's pressure can be far slower, and a surface far faster. The rates aren't checked against measurements, and an error of 10 kJ/mol changes one 8-fold at 300 °C. The methods share their entropies, whose error can be tenfold too, and isn't in the spread.", "200 °C": {"log10_of_the_rate_per_s": {"ωB97M-V": -19.2, "PBE0-D3(BJ)": -17.9, "r²SCAN-D4": -16.0, "ωB97M(2)": -19.5, "CCSD(T)": -19.3}, "spread_across_methods_in_powers_of_ten": 3.5, "in_ωB97M-V": {"set_by": "the products' parting", "ΔH_kJ_per_mol": 329, "log10_of_the_prefactor_of_exp(−ΔH/RT)_per_s": 17.2}}, "300 °C": {"log10_of_the_rate_per_s": {"ωB97M-V": -12.8, "PBE0-D3(BJ)": -11.7, "r²SCAN-D4": -10.2, "ωB97M(2)": -13.0, "CCSD(T)": -12.9}, "spread_across_methods_in_powers_of_ten": 2.9, "in_ωB97M-V": {"set_by": "the products' parting", "ΔH_kJ_per_mol": 329, "log10_of_the_prefactor_of_exp(−ΔH/RT)_per_s": 17.2}}, "400 °C": {"log10_of_the_rate_per_s": {"ωB97M-V": -8.3, "PBE0-D3(BJ)": -7.4, "r²SCAN-D4": -6.0, "ωB97M(2)": -8.5, "CCSD(T)": -8.4}, "spread_across_methods_in_powers_of_ten": 2.5, "in_ωB97M-V": {"set_by": "the products' parting", "ΔH_kJ_per_mol": 328, "log10_of_the_prefactor_of_exp(−ΔH/RT)_per_s": 17.2}}}, "species": [{"species": "GaMe(NH2)2", "name": "diamido(methyl)gallium", "formula": "CH7GaN2", "spin": "singlet", "starts_relaxed": {"by the learned potential": 32, "by DFT, until clearly higher": 1}, "in_PBE0-D3(BJ)": {"bonds_to_the_centre": [{"ligand": "Me", "count": 1, "distances_Å": {"Ga–C": 1.943}, "bond_order": 0.89, "relaxed_force_constant_N_per_m": 247, "ligand's_intrinsic_charge_e": -0.29}, {"ligand": "NH2", "count": 2, "distances_Å": {"Ga–N": 1.811}, "bond_order": 0.99, "relaxed_force_constant_N_per_m": 318, "ligand's_intrinsic_charge_e": -0.35}], "angles_degrees": {"C–Ga–N": [122], "N–Ga–N": [115]}, "centre's_charge_e": {"intrinsic": 1.0, "Bader": 1.56}, "dipole_moment_D": 0.26, "highest_filled_level_eV": -6.63, "orbital_gap_eV": 6.16, "zero_point_energy_kJ_per_mol": 225.3, "entropy_at_298_K_J_per_mol_K": 371, "strongest_harmonic_infrared_bands_[cm⁻¹,km/mol]": [[207, 61], [692, 44], [705, 102], [764, 93], [779, 62]], "atoms_Å": "Ga 0.000 0.000 0.000; C 0.129 -0.764 1.782; H 0.701 -1.691 1.775; H -0.864 -0.972 2.182; H 0.620 -0.063 2.459; N 0.928 -0.659 -1.409; H 0.925 -0.260 -2.331; H 1.596 -1.405 -1.330; N -1.086 1.401 -0.374; H -1.633 1.880 0.318; H -1.150 1.848 -1.271"}}, {"species": "Ga(NH2)2", "name": "diamidogallium", "formula": "H4GaN2", "spin": "doublet", "⟨S²⟩_in_ωB97M-V": 0.753, "starts_relaxed": {"by the learned potential": 32, "by DFT, until clearly higher": 3}, "in_PBE0-D3(BJ)": {"bonds_to_the_centre": [{"ligand": "NH2", "count": 2, "distances_Å": {"Ga–N": 1.844}, "bond_order": 1.04, "relaxed_force_constant_N_per_m": 245, "ligand's_intrinsic_charge_e": -0.33}], "angles_degrees": {"N–Ga–N": [115]}, "centre's_charge_e": {"intrinsic": 0.66, "Bader": 1.06}, "centre's_intrinsic_spin_population": 0.74, "dipole_moment_D": 0.02, "highest_filled_level_eV": -5.64, "orbital_gap_eV": 3.11, "zero_point_energy_kJ_per_mol": 130.9, "entropy_at_298_K_J_per_mol_K": 310, "strongest_harmonic_infrared_bands_[cm⁻¹,km/mol]": [[408, 182], [448, 52], [662, 91], [1546, 53], [3669, 36]], "atoms_Å": "Ga 0.000 0.000 0.000; N 1.071 1.137 -0.980; H 1.851 0.741 -1.481; H 0.593 1.800 -1.578; N -1.527 0.779 0.677; H -2.089 0.245 1.322; H -1.434 1.726 1.023"}}, {"species": "Me", "name": "methyl radical", "formula": "CH3", "smiles": "[CH3]", "spin": "doublet", "⟨S²⟩_in_ωB97M-V": 0.753}], "notes_on_the_results": {"doubts": ["In PBE0-D3(BJ), GaMe(NH2)2 keeps 1 stray imaginary mode, of up to 85i cm⁻¹, which pushing the atoms that way didn't remove."]}, "run_times": ["search over shapes, conformers and spins, with the learned potential OrbMol-v2, 3 runs (4 to 11 atoms): 14 to 40 s each on 4 vCPUs (AMD EPYC, Intel Xeon).", "PBE0-D3(BJ) relaxations and vibrations, in the DFT code, 3 runs (4 to 11 atoms): 14 to 207 s each on 4 vCPUs (AMD EPYC, Intel Xeon).", "single points in four functionals, with PBE0's charges and bond orders, in the DFT code, 3 runs (4 to 11 atoms): 15 to 55 s each on 4 vCPUs (AMD EPYC).", "CCSD(T) in a triple-zeta basis, and MP2 in a quadruple-zeta one, in the DFT code (11 atoms): 24 s on 16 vCPUs (AMD EPYC).", "CCSD(T) in a triple-zeta basis, and MP2 in a quadruple-zeta one, in the DFT code (7 atoms): 31 s on 8 vCPUs (Intel Xeon).", "CCSD(T) in a triple-zeta basis, and MP2 in a quadruple-zeta one, in the DFT code (4 atoms): 4 s on 4 vCPUs (AMD EPYC).", "PBE0-D3(BJ) single points of the two unrelaxed fragments, in the DFT code (7 atoms): 6 s on 4 vCPUs (AMD EPYC)."]}